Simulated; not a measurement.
{"formula": "EuAl2Se2S2", "space_group": "Cccm", "property": "magnetocrystalline anisotropy and orbital moments", "method": {"name": "r²SCAN with spin–orbit coupling, in the projected form, by second variation, and then self-consistently", "program": "dft", "known_error": "On insulators of Gd and Eu in our tests, the results that passed our checks missed the measured anisotropy by up to 0.4 meV for each such atom. r²SCAN has no unique form for spins that can tilt. On 60 random magnets with small cells, in the DFT code but with older PAW data and coarser k-meshes, the spin–orbit part in its multicollinear form, which we trust less, differed from the projected form's by a median of 21%, and had the other sign for 6."}, "notes": ["These values belong to the calculated collinear order, which may well not be the real one, and another order would have others.", "A half-filled f shell has next to no orbital moment, so its own anisotropy is small. In our tests on gadolinium and on compounds of it and of europium, the results that passed our checks missed the measured anisotropy by up to 0.4 meV for each such atom in insulators, in r²SCAN, and by up to 1.8 in metals, in PBEsol. Semilocal functionals put europium's filled f levels too high, so where they come near the Fermi level the miss can be larger. In our tests on its compounds they mostly came so near that no result passed them.", "The anisotropy is for 0 K, and includes the dipolar energy. We haven't tested the orbital moments against measurements.", "The remaining notes are on the crystal's structure and ground state.", "r²SCAN can make the volume of a compound of divalent Eu 5% too small.", "r²SCAN puts europium's filled 4f states too high, so the real gap may be much wider than r²SCAN's.", "r²SCAN+rVV10 can choose the wrong magnetic order, or give one to a crystal that really has none."], "caution": "Some of these results are doubtful; see the notes after them.", "values": {"anisotropy_constant_MJ_per_m3": 0.34, "anisotropy_energy_meV_per_magnetic_atom": 0.36, "easy_axis": "a", "hard_axis": "b", "direction_is_clear_of_the_known_error": false, "spin_magnetisation_T": 0.48, "orbital_moments_μB": {"spins along a": {"Eu": -0.011}, "spins along c": {"Eu": -0.006}}}, "structure": {"cell": {"a": 6.085, "b": 10.509, "c": 10.647}, "sites": [["Eu", "4a", 0, 0, 0.25], ["Al", "8l", 0.0076, 0.2621, 0], ["Se", "8k", 0.25, 0.25, 0.3303], ["S", "8l", 0.2302, 0.0871, 0]], "relaxed_in": "r²SCAN+rVV10", "starting_structure": "a calculated one, made by putting other elements into a structure from the Materials Project or the Crystallography Open Database and relaxing it with the learned potential PET-OMat"}, "ground_state": {"method": "r²SCAN+rVV10", "program": "dft", "energy_above_hull_meV_per_atom": 6, "magnetic_order": "ferromagnetic", "kind_of_order_is_decided_in_this_method": false}, "notes_on_the_results": {"notes": ["Spin–orbit coupling is added to the collinear state by second variation, and then self-consistently. In r²SCAN the spin moments within atomic spheres are Eu 6.91 μB. Without spin–orbit coupling, and on a rough k-mesh, the gap is about 1.1 eV. With the coupling, the narrowest in the self-consistent runs is 0.83 eV.", "The easiest direction comes out as a. Spins along c cost 0.365 meV per magnetic atom more, and along b, the hardest, 0.432. The barrier between the first two is K = 0.343 MJ/m³. K is less than semilocal functionals can miss by for half-filled f shells, so which direction is easier isn't settled.", "In meV per magnetic atom, the energy along c less that along a is made of +0.358 from spin–orbit coupling in second variation, +0.017 from making it self-consistent and −0.011 from the dipolar fields between the atoms (without a sample's shape). Half the change in each element's spin–orbit energy is Eu +0.360, Al −0.001, Se +0.004, S +0.000. That splits what two elements cause together equally between them, and would add up to the first part if second order were exact.", "Orbital moments are means over a site's atoms, projected on orthogonalised (Löwdin) atomic orbitals, in second variation, and positive where parallel to the atom's spin.", "The anisotropy field 2|K|/M would be 1.80 T and the hardness 1.37, but no field, magnetic hardness or energy product is given as a value, since K's sign isn't settled.", "The dipolar part is summed over the spin density of the run without spin–orbit coupling. It leaves out each atom's field on itself, taking an atom to be all the points that lie nearest to it. With touching spheres as the atoms, it would be −0.010 meV per magnetic atom, in place of −0.011.", "In its projected form, r²SCAN sees the spin density only along the direction that is being tested, so a tilt of the spins away from that direction has no exchange field.", "The finest k-mesh has 256 points, with a smearing of 0.05 eV. The directions are compared by their free energies at that smearing. The PAW data and the cutoff, of 495 eV, are the defaults of the DFT code.", "The remaining notes are on the crystal's structure and ground state.", "The magnetic order is undecided, since the lowest states are too close to rank with confidence.", "The gap depends on the order: in r²SCAN+rVV10 and on the same k-points, another state, with opposed spins and no net moment, has a gap that is 0.19 eV wider."]}, "run_times": {"this_property": ["r²SCAN single point (14 atoms, 32 k-points, spin-polarised): 17 s on 16 vCPUs (Intel Xeon).", "NumPy and SciPy, dipolar sum over the spin density: 8 s on 16 vCPUs (Intel Xeon).", "r²SCAN single point with force-theorem magnetic anisotropy, continued from the converged state, 2 runs (14 atoms, 32 k-points, spin-polarised): 36 s and 90 s (256-point k-mesh for the non-self-consistent bands) on 16 vCPUs (Intel Xeon).", "r²SCAN+SOC single point, 3 runs (14 atoms, 256 k-points, non-collinear): 1.8 to 2.1 min each on 16 vCPUs (Intel Xeon), summing to 5.8 min.", "Together these used 2.2 vCPU-hours."]}}